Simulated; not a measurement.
{"formula": "CaLaIrO6", "space_group": "P-31c", "property": "phonon spectrum", "method": {"name": "harmonic phonons by finite displacements in r²SCAN", "program": "Our DFT code for the forces and phonopy 4.13 for the dynamical matrices, with our own scripts for the force constants, their interpolation and the sums", "known_error": "In our tests of r²SCAN, 11 of 136 crystals with a measured structure had an imaginary mode, and in 7 crystals whose lowest mode was at 20i to 73i cm⁻¹, VASP's lay within 9 cm⁻¹ of it. Those tests had phonopy's usual interpolation, and not this one, which hasn't been tested against measurement. It's least sure for the softest sound waves, which it can make too stiff or too soft, above all in layers, chains or molecules."}, "notes": ["The force constants are from frozen waves at 4 distinct wavevectors, on a superlattice that is at least 11 Å across. The softest waves were calculated again with more k-points.", "The electrons are smeared by 0.15 eV, which weakens any anomaly that comes from the Fermi surface.", "The zone's boundary is listed only where a wave doubles the cell.", "The k-points can move a metal's low modes far: in our tests a denser mesh raised one by half in one metal, and made a large imaginary one real in another.", "The spectrum is that of this magnetic state, and weak moments that the real metal lacks could hide an instability.", "A negative frequency is an imaginary one.", "The values leave out spin–orbit coupling.", "The remaining notes are on the crystal's structure and ground state.", "Without a U, r²SCAN can turn an insulating oxide or halide with moments into a metal.", "The magnetic orders were compared without spin–orbit coupling, which is strong on Ir, and can change which is lowest.", "r²SCAN can give a metal moments that are too large, or that the real one lacks, and can choose the wrong order."], "caution": "Some of these results are doubtful; see the notes after them.", "values": {"has_imaginary_modes": true, "most_imaginary_frequency_cm-1": -35, "most_imaginary_at": "M", "highest_frequency_cm-1": 752, "optical_frequencies_at_gamma_cm-1": [-23, 71, 80, 80, 93, 93, 108, 114, 114, 132, 141, 146, 146, 177, 177, 245, 271, 271, 278, 278, 279, 306, 306, 309, 309, 320, 354, 363, 363, 382, 382, 392, 425, 435, 435, 438, 440, 440, 460, 478, 478, 522, 522, 556, 565, 565, 590, 590, 625, 722, 752], "frequencies_at_zone_boundary_cm-1": {"M": [-35, 40, 44, 62, 79, 81, 82, 88, 91, 95, 112, 112, 119, 134, 185, 191, 192, 199, 222, 229, 231, 234, 270, 272, 307, 309, 310, 311, 332, 335, 386, 387, 390, 395, 400, 403, 420, 424, 434, 434, 472, 477, 485, 516, 519, 542, 579, 581, 586, 587, 597, 632, 667, 712], "L": [43, 43, 46, 46, 69, 69, 84, 84, 91, 91, 116, 116, 127, 127, 183, 183, 200, 200, 224, 224, 233, 233, 272, 272, 307, 307, 311, 311, 332, 332, 390, 390, 392, 392, 405, 405, 421, 421, 434, 434, 475, 475, 502, 502, 522, 522, 572, 572, 589, 589, 619, 619, 694, 694], "A": [49, 49, 49, 49, 52, 52, 76, 76, 109, 109, 109, 109, 137, 137, 161, 161, 161, 161, 257, 257, 275, 275, 275, 275, 307, 307, 307, 307, 342, 342, 372, 372, 372, 372, 407, 407, 438, 438, 438, 438, 451, 451, 498, 498, 498, 498, 581, 581, 581, 581, 588, 588, 741, 741]}, "dispersion_cm-1": {"(ζ, 0, 0)": {"ζ = 0": [-23, 0, 0, 0, 71, 80, 80, 93, 93, 108, 114, 114, 132, 141, 146, 146, 177, 177, 245, 271, 271, 278, 278, 279, 306, 306, 309, 309, 320, 354, 363, 363, 382, 382, 392, 425, 435, 435, 438, 440, 440, 460, 478, 478, 522, 522, 556, 565, 565, 590, 590, 625, 722, 752], "ζ = 1/4*": [10, 45, 49, 62, 64, 73, 78, 82, 94, 105, 110, 117, 125, 134, 164, 169, 180, 181, 243, 251, 252, 254, 271, 278, 307, 310, 313, 316, 323, 332, 378, 380, 383, 389, 398, 410, 424, 428, 435, 438, 460, 467, 493, 510, 518, 520, 564, 573, 580, 588, 598, 616, 695, 735], "ζ = 1/2": [-35, 40, 44, 62, 79, 81, 82, 88, 91, 95, 112, 112, 119, 134, 185, 191, 192, 199, 222, 229, 231, 234, 270, 272, 307, 309, 310, 311, 332, 335, 386, 387, 390, 395, 400, 403, 420, 424, 434, 434, 472, 477, 485, 516, 519, 542, 579, 581, 586, 587, 597, 632, 667, 712]}, "(ζ, ζ, 0)": {"ζ = 0": [-23, 0, 0, 0, 71, 80, 80, 93, 93, 108, 114, 114, 132, 141, 146, 146, 177, 177, 245, 271, 271, 278, 278, 279, 306, 306, 309, 309, 320, 354, 363, 363, 382, 382, 392, 425, 435, 435, 438, 440, 440, 460, 478, 478, 522, 522, 556, 565, 565, 590, 590, 625, 722, 752], "ζ = 1/3*": [46, 46, 60, 60, 70, 75, 75, 82, 96, 100, 100, 101, 141, 141, 166, 180, 208, 208, 213, 213, 246, 250, 250, 262, 310, 310, 317, 317, 334, 336, 381, 381, 398, 398, 398, 405, 423, 423, 429, 434, 477, 477, 483, 513, 513, 564, 571, 571, 592, 592, 622, 622, 658, 698], "ζ = 1/2": [-35, 40, 44, 62, 79, 81, 82, 88, 91, 95, 112, 112, 119, 134, 185, 191, 192, 199, 222, 229, 231, 234, 270, 272, 307, 309, 310, 311, 332, 335, 386, 387, 390, 395, 400, 403, 420, 424, 434, 434, 472, 477, 485, 516, 519, 542, 579, 581, 586, 587, 597, 632, 667, 712]}, "(0, 0, ζ)": {"ζ = 0": [-23, 0, 0, 0, 71, 80, 80, 93, 93, 108, 114, 114, 132, 141, 146, 146, 177, 177, 245, 271, 271, 278, 278, 279, 306, 306, 309, 309, 320, 354, 363, 363, 382, 382, 392, 425, 435, 435, 438, 440, 440, 460, 478, 478, 522, 522, 556, 565, 565, 590, 590, 625, 722, 752], "ζ = 1/4*": [25, 26, 26, 40, 66, 68, 68, 100, 101, 101, 113, 113, 134, 140, 150, 150, 173, 173, 248, 270, 272, 272, 277, 277, 306, 306, 308, 308, 329, 351, 366, 366, 379, 379, 396, 418, 436, 436, 439, 439, 443, 457, 484, 484, 513, 513, 565, 571, 571, 588, 588, 613, 729, 749], "ζ = 1/2": [49, 49, 49, 49, 52, 52, 76, 76, 109, 109, 109, 109, 137, 137, 161, 161, 161, 161, 257, 257, 275, 275, 275, 275, 307, 307, 307, 307, 342, 342, 372, 372, 372, 372, 407, 407, 438, 438, 438, 438, 451, 451, 498, 498, 498, 498, 581, 581, 581, 581, 588, 588, 741, 741]}}, "density_of_states": {"bin_width_cm-1": 40, "percent_of_modes": [3, 9, 11, 4, 6, 4, 8, 7, 4, 8, 11, 4, 5, 2, 8, 3, 1, 2, 1], "percent_imaginary": 0.2}, "mean_frequency_cm-1": null, "zero_point_energy_meV_per_atom": null, "vibrational_entropy_J_per_K_mol_atoms": null, "isochoric_heat_capacity_J_per_K_mol_atoms": null}, "structure": {"cell": {"a": 5.559, "c": 9.825}, "sites": [["Ca", "2c", "1/3", "2/3", 0.25], ["La", "2b", 0, 0, 0], ["Ir", "2d", "2/3", "1/3", 0.25], ["O", "12i", 0.0548, 0.3855, 0.6396]], "relaxed_in": "r²SCAN", "starting_structure": "a calculated one from the Alexandria database"}, "ground_state": {"method": "r²SCAN", "program": "our DFT code", "energy_above_hull_meV_per_atom": 109, "magnetic_order": "ferromagnetic"}, "notes_on_the_results": {"notes": ["For the interpolation, each force constant is shared among its pair's periodic images, with weights that fall as the seventh power of their distance, and the shares are then adjusted to meet Born and Huang's conditions of rotational invariance and zero stress. That leaves the modes at the superlattice's own wavevectors as they were calculated.", "There are imaginary modes at 2 of the 4 wavevectors that were calculated. The lowest calculated mode is 35i cm⁻¹ at M. It has 56% of its kinetic energy on La, 19% on Ca and 17% on O. So in r²SCAN the crystal would distort at 0 K, but that functional can invent such a mode in a magnetic metal. In our test it gave a stable ferromagnet (hcp Co) a mode of about 250i cm⁻¹ in two codes, where PBEsol has a real one at 266 cm⁻¹.", "The sums over the modes don't count as values, since they need every mode to be real. With every imaginary mode, which is 0.2% of all, taken as a real one of the same size, the sums over the zone give a mean frequency of 320 cm⁻¹, a zero-point energy of 59.6 meV per atom, and at 298 K an entropy of 23.4 and a heat capacity of 19.8 J/(K·mol of atoms). The lowest gap in the spectrum runs from 280 to 306 cm⁻¹.", "It's calculated as a metal, without LO–TO splitting, so if the real crystal has a gap, the top of each band of modes may be too low.", "The forces are those of its calculated ferromagnetic order at 0 K.", "The dispersion's lines are in the reciprocal axes of the conventional cell, and run from Γ up to the wave that doubles the primitive cell. A point with * is interpolated, which is least sure for the lowest branches, and can make a real mode imaginary, or an imaginary one real.", "The remaining notes are on the crystal's structure and ground state.", "The Ir ions lie on a symmetry axis and, by a rough count from the net moment, may have their d level partly filled. Uniform strains that split it led to no clearly lower state, but no run started from a Jahn–Teller distortion that alternates from ion to ion. So r²SCAN could have missed a gap that needs such a distortion, or an order of the orbitals or charges."]}, "run_times": {"this_property": ["Our DFT code, r²SCAN single point, 91 runs (spin-polarised): from 11 s (18 atoms, 192 k-points) to 8.6 min (36 atoms, 216 k-points) on 16 vCPUs, summing to 4.3 h.", "phonopy, phonon spectrum and thermal properties from given force constants (18 atoms): 3 s on 4 vCPUs (AMD EPYC).", "phonopy, phonon spectrum and thermal properties from given force constants (18 atoms): 5 s on 1 vCPU (Intel Xeon).", "phonopy, phonon density of states from given force constants (18 atoms): 2 s on 1 vCPU (Intel Xeon).", "phonopy, phonon dispersion from given force constants (18 atoms): 1 s on 1 vCPU (Intel Xeon).", "Together these used 69 vCPU-hours."]}}